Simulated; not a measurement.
{"formula": "ScCuSi2", "space_group": "Cmcm", "property": "relaxed structure and formation energy", "method": {"name": "r²SCAN", "program": "dft", "known_error": "On alloys and other crystals with few anions or none in our tests, it missed measured formation enthalpies by 0.05 eV per atom and volumes by 1.5% on average. Its competing phases and elements may have used any of our builds. Put on one zero, their energies agreed within 0.13 meV per atom in nine of ten, but about one magnetic run in fifty ended in another state."}, "notes": ["A learned potential took the relaxation's first steps, and DFT finished it. No distortion of lower symmetry was looked for, except any that an order of spins or orbitals brings, so the crystal may be unstable against one.", "The hull is built from a list of measured and predicted phases of these elements, in the same method. Most of those were relaxed by a learned potential and then loosely by DFT, which in a few left the potential's cell as it was.", "In our tests the cohesive energies of 22 transition metals missed by 0.4 eV per atom on average, and a compound carries its elements' errors in proportion.", "The states at the Fermi level are averaged over about 0.1 eV.", "A label such as Si1 counts that element's sites, in the structure's order.", "The formation energy is relative to hcp Sc (ferromagnetic in r²SCAN, unlike the real metal; the moments lower that metal by about 40 meV per Sc atom), fcc Cu and diamond Si.", "Our list of phases has no other structure of this formula, so none was compared."], "structure": {"cell": {"a": 3.739, "b": 16.898, "c": 3.885}, "sites": [["Sc", "4c", 0, 0.0959, 0.25], ["Cu", "4c", 0, 0.3315, 0.25], ["Si", "4c", 0, 0.4635, 0.25], ["Si", "4c", 0, 0.7478, 0.25]], "relaxed_in": "r²SCAN", "before_relaxation": {"source": "a calculated one from the Open Quantum Materials Database", "space_group": "Cmcm", "cell": {"a": 3.73, "b": 17.042, "c": 3.884}, "sites": [["Sc", "4c", 0, 0.0954, 0.25], ["Cu", "4c", 0, 0.3326, 0.25], ["Si", "4c", 0, 0.4637, 0.25], ["Si", "4c", 0, 0.7476, 0.25]]}}, "values": {"formation_energy_eV_per_atom": -0.469, "energy_above_hull_meV_per_atom": 88, "cohesive_energy_eV_per_atom": 4.78, "band_gap_eV": 0.0, "states_at_fermi_level_per_eV_per_atom": 0.18, "unenhanced_sommerfeld_coefficient_mJ_per_K2_per_mol_of_atoms": 0.44, "density_g_per_cm3": 4.46, "volume_Å3_per_atom": 15.34, "magnetic_order": "none", "dimensions_of_bonding": 3, "is_polar": false, "nearest_neighbours_Å": {"Cu–Si": 2.23, "Sc–Si": 2.88}, "neighbours": {"Sc": "10 Si at 2.88 to 3.28 Å and 4 Cu at 2.96 Å", "Cu": "5 Si (1 at 2.23, 2 at 2.34 and 2 at 2.36 Å) and 4 Sc at 2.96 Å", "Si1": "1 Cu at 2.23 Å, 2 Si at 2.30 Å and 6 Sc (4 at 2.88 and 2 at 2.92 Å)", "Si2": "4 Cu (2 at 2.34 and 2 at 2.36 Å), 4 Si at 2.70 Å and 4 Sc (2 at 3.18 and 2 at 3.28 Å)"}, "shortest_distances_of_other_pairs_Å": {"Sc–Sc": 3.74, "Cu–Cu": 3.74}, "lowest_mixture_of_other_formulas": [{"formula": "Sc3Cu4Si4", "space_group": "Immm", "share_of_atoms": 0.688, "formation_energy_eV_per_atom": -0.652, "structure_is_from": "the Materials Project"}, {"formula": "Si", "share_of_atoms": 0.188}, {"formula": "ScSi", "space_group": "Cmcm", "share_of_atoms": 0.125, "formation_energy_eV_per_atom": -0.87, "structure_is_from": "the Materials Project"}], "energy_above_that_mixture_meV_per_atom": 88}, "notes_on_the_results": {"notes": ["No lower state came from starting with parallel spins.", "Its electrons could fill whole bands, but these overlap the next by at least 0.71 eV."]}, "run_times": {"relaxation_and_ground_state": ["The learned potential PET-MAD, first guess at the structure, which DFT may not use (8 atoms): 23 s on 4 vCPUs (AMD EPYC).", "r²SCAN single point, 5 runs (8 atoms): from 12 s (72 k-points, spin-polarised) to 26 s (720 k-points) on 4 vCPUs (Intel Xeon), summing to 92 s.", "r²SCAN relaxation, 2 runs (8 atoms): 9 s (320 k-points, 6 steps) and 14 s (720 k-points, 5 steps) on 16 vCPUs (Intel Xeon).", "r²SCAN single point with band energies (8 atoms, 384 k-points, bands at 334 k-points): 4 s on 16 vCPUs (AMD EPYC).", "Together these used 15 vCPU-minutes."]}}